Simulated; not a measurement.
{"formula": "Cu2Sn3Cl8", "space_group": "C2/m", "property": "Mössbauer parameters", "of": {"nucleus": "119Sn"}, "method": {"name": "r²SCAN+rVV10", "program": "dft", "known_error": "In our tests its isomer shifts missed 27 measured ones by 0.12 mm/s on average, and its splittings were typically a quarter off, and too large for tin(II)."}, "notes": ["The parameters are for atoms at rest. Velocities are for the γ ray of 23.87 keV. The splitting has the sign of eQVzz, for the excited level's tabulated quadrupole moment Q of −132 mb (Stone, IAEA, INDC(NDS)-0833, 2021). A site's number counts its element's sites in the structure's order.", "The isomer shift is against CaSnO₃ or SnO₂, from the density at the nucleus by a straight line that is fitted to the measured shifts of 27 sites. How well it ranks similar crystals hasn't been tested.", "Spin–orbit coupling is left out, which can move the gradients at and beside Sn. In our tests it moved some heavy elements' by next to nothing, and Bi's in Bi₂Se₃ by over half.", "The remaining notes are on the crystal's structure and ground state.", "r²SCAN binds monovalent Cu in halides too weakly against divalent Cu and the metal, by 0.3 to 0.5 eV for each Cu atom in our tests against measurement. So it makes the real CuCl, CuBr and CuI unstable, and halides with less Cu too stable.", "r²SCAN+rVV10 puts Cu's and Ag's filled d levels too high, so such a compound's gap is typically 1 to 2 eV too narrow, and can close."], "caution": "The crystal's structure or ground state is in some doubt; see the notes after the results.", "structure": {"cell": {"a": 12.292, "b": 8.35, "c": 7.127, "beta": 112.69}, "sites": [["Cu", "4i", 0.3781, 0, 0.9169], ["Sn", "2a", 0, 0, 0], ["Sn", "4h", 0, 0.2611, 0.5], ["Cl", "4i", 0.1344, 0, 0.7525], ["Cl", "4i", 0.368, 0, 0.2296], ["Cl", "8j", 0.1284, 0.2639, 0.242]], "relaxed_in": "r²SCAN+rVV10", "starting_structure": "a calculated one from the Alexandria database"}, "values": {"sites": {"Sn1": {"isomer_shift_mm_per_s": 4.37, "quadrupole_splitting_mm_per_s": -0.27, "Vzz_1e21_V_per_m2": 3.18, "asymmetry": 0.26, "Vzz_axis": "at 58° to its shortest bond (to Cl)"}, "Sn2": {"isomer_shift_mm_per_s": 4.38, "quadrupole_splitting_mm_per_s": -0.27, "Vzz_1e21_V_per_m2": 3.18, "asymmetry": 0.4, "Vzz_axis": "at 54° to its shortest bond (to Cl)"}}, "mean_isomer_shift_mm_per_s": 4.37}, "ground_state": {"method": "r²SCAN+rVV10", "program": "dft", "energy_above_hull_meV_per_atom": 79, "magnetic_order": "none"}, "notes_on_the_results": {"notes": ["By Löwdin's projections, Sn1's valence shell holds 1.97 s and 1.30 p electrons, of which the p orbital along the axis of Vzz holds 0.40 electrons, and the two across it 0.45 each on average; Sn2's valence shell holds 1.97 s and 1.30 p electrons, of which the p orbital along the axis of Vzz holds 0.40 electrons, and the two across it 0.45 each on average. These counts move charge from anions to cations, so they compare only between sites with like neighbours, and to about 0.03 electron. In our tests an imbalance of under 0.2 electron followed the gradient poorly. In a few test crystals an s electron was worth about +3.6 mm/s of shift, and a p electron −0.4.", "The remaining notes are on the crystal's structure and ground state.", "The crystal's strongest bonds, judged by their lengths, formed layers before its relaxation, and now form a three-dimensional network."]}, "run_times": {"this_property": ["r²SCAN+rVV10 single point with electric field gradients (13 atoms, 126 k-points): 13 s on 16 vCPUs (Intel Xeon).", "r²SCAN+rVV10 single point (13 atoms, 126 k-points): 21 s on 16 vCPUs (Intel Xeon).", "Together these used 9.1 vCPU-minutes."]}}